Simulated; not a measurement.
{"formula": "C12H8N2O9P2VZn2", "space_group": "P-1", "property": "Bader charges", "method": {"name": "r²SCAN+rVV10, with Bader's analysis of the density", "program": "our DFT code", "known_error": "In our tests on over 100 crystals, our DFT code's and VASP's mean charges of an element differed by 0.01 e in the median, and by about 0.3 e at most, in perchlorates, where our DFT code's match a calculation with all the electrons."}, "notes": ["Sites are numbered by element in the order of the structure's list, and are given only where an element's atoms differ by 0.05 e or more.", "A Bader charge is not an oxidation state: in a salt it's usually smaller, and in an alloy it also counts how the atoms share the space.", "Our own script averages the atoms' charges, and gives any maximum of the density on a bond between two like atoms of a non-metal or metalloid to those atoms.", "The remaining notes are on the crystal's structure and ground state.", "Without a U, the gap in r²SCAN+rVV10 of a compound with moments on an open d shell can be several times too narrow.", "r²SCAN+rVV10 can choose the wrong magnetic order, or give one to a crystal that really has none."], "caution": "The crystal's structure or ground state is in some doubt; see the notes after the results.", "structure": {"cell": {"a": 7.882, "b": 9.039, "c": 11.683, "alpha": 82.07, "beta": 72.02, "gamma": 75.22}, "sites": [["N", "2i", 0.0786, 0.2731, 0.3408], ["N", "2i", 0.1328, 0.4566, 0.7087], ["H", "2i", 0.0295, 0.099, 0.6682], ["H", "2i", 0.1928, 0.2775, 0.8293], ["H", "2i", 0.2392, 0.6808, 0.2598], ["H", "2i", 0.2801, 0.9783, 0.4966], ["H", "2i", 0.2994, 0.0935, 0.2869], ["H", "2i", 0.4424, 0.4395, 0.3067], ["H", "2i", 0.4573, 0.1321, 0.6789], ["H", "2i", 0.4706, 0.7644, 0.5386], ["Zn", "2i", 0.0651, 0.3809, 0.1761], ["Zn", "2i", 0.4773, 0.2469, 0.9663], ["V", "2i", 0.2221, 0.8647, 0.8462], ["C", "2i", 0.0439, 0.1487, 0.5766], ["C", "2i", 0.0542, 0.6562, 0.5663], ["C", "2i", 0.079, 0.7151, 0.4454], ["C", "2i", 0.1696, 0.5136, 0.5932], ["C", "2i", 0.1816, 0.081, 0.4812], ["C", "2i", 0.1943, 0.1455, 0.364], ["C", "2i", 0.2223, 0.6337, 0.3521], ["C", "2i", 0.232, 0.3224, 0.7363], ["C", "2i", 0.3103, 0.4362, 0.4993], ["C", "2i", 0.3338, 0.4998, 0.3782], ["C", "2i", 0.38, 0.2404, 0.6503], ["C", "2i", 0.4194, 0.2972, 0.5319], ["P", "2i", 0.2159, 0.0392, 0.0739], ["P", "2i", 0.2771, 0.5759, 0.9475], ["O", "2i", 0.0245, 0.0328, 0.1571], ["O", "2i", 0.1375, 0.6672, 0.8769], ["O", "2i", 0.1829, 0.5388, 0.0778], ["O", "2i", 0.2286, 0.0202, 0.9424], ["O", "2i", 0.2511, 0.201, 0.0771], ["O", "2i", 0.3451, 0.8861, 0.7111], ["O", "2i", 0.3576, 0.9187, 0.1212], ["O", "2i", 0.3779, 0.7096, 0.9353], ["O", "2i", 0.4052, 0.4389, 0.8816]], "relaxed_in": "r²SCAN+rVV10", "starting_structure": "a measured one from the Crystallography Open Database"}, "values": {"mean_charges_e": {"N": -1.35, "H": 0.11, "Zn": 1.39, "V": 2.1, "C": 0.17, "P": 3.87, "O": -1.43}, "charges_of_unlike_sites_e": {"H1": 0.14, "H2": 0.11, "H3": 0.1, "H4": 0.08, "H5": 0.12, "H6": 0.1, "H7": 0.1, "H8": 0.11, "C1": -0.03, "C2": 0.5, "C3": -0.01, "C4": 0.53, "C5": 0.0, "C6": 0.56, "C7": -0.02, "C8": 0.59, "C9": 0.0, "C10": -0.02, "C11": 0.0, "C12": -0.04, "O1": -1.49, "O2": -1.47, "O3": -1.53, "O4": -1.5, "O5": -1.5, "O6": -0.87, "O7": -1.51, "O8": -1.48, "O9": -1.51}, "mean_basin_volumes_Å3": {"N": 13.3, "H": 6.1, "Zn": 10.5, "V": 8.3, "C": 10.0, "P": 2.8, "O": 16.5}}, "ground_state": {"method": "r²SCAN+rVV10", "program": "our DFT code", "energy_above_hull_meV_per_atom": 142, "magnetic_order": "ferromagnetic", "kind_of_order_is_decided_in_this_method": false}, "notes_on_the_results": {"notes": ["The remaining notes are on the crystal's structure and ground state.", "The magnetic order is undecided, since the lowest states are too close to rank with confidence."]}, "run_times": {"this_property": ["Our DFT code, r²SCAN+rVV10 single point with Bader charges (72 atoms, 60 k-points, spin-polarised): 4.0 min on 16 vCPUs (AMD EPYC)."]}}